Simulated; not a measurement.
{"formula": "Ni2MnGa", "space_group": "Fm-3m", "property": "the elastic constants, and the bulk, shear and Young's moduli, in a hybrid", "method": {"name": "small strains in a hybrid, starting from the crystal as relaxed in r²SCANh", "program": "dft", "run_in": "r²SCANh", "in_general": "The crystal is strained slightly along each independent direction, in the hybrid that relaxed it and its own magnetic order. Each cell's atoms are relaxed on a coarse k-mesh, and r²SCAN's change of stress on a fine one corrects for that, except in a magnetic or correlated insulator, or where a strain nearly closes r²SCAN's gap. The moduli are Hill's means at 0 K. The DFT code relaxes the crystal and each strained cell's atoms, and gives the stresses. Our own scripts combine them and fit the constants."}, "caution": "Some of these results are doubtful; see the notes after them.", "structure": {"cell": {"a": 5.82}, "sites": [["Ni", "8c", 0.25, 0.25, 0.25], ["Mn", "4a", 0, 0, 0], ["Ga", "4b", 0.5, 0.5, 0.5]], "relaxed_in": "r²SCANh", "starting_structure": "a calculated one from the Materials Project"}, "values": {"bulk_modulus_in_GPa": null, "shear_modulus_in_GPa": null, "Young's_modulus_in_GPa": null}, "notes_on_the_results": {"notes": ["There are no reliable elastic constants in r²SCANh. A strained cell lies 1.3 meV per atom lower than it would if its stress were linear in the strain, so the stresses give no reliable elastic constants. That can happen where a strain lets an open shell's orbitals or spins settle into another state, or where the crystal is near an instability.", "A linear fit to the stresses all the same gives, in GPa, C₁₁ = 70.5, C₁₂ = 194, C₄₄ = 130 (atoms relaxed under strains of about 2%). By those the crystal would be mechanically unstable. These numbers may be far off, and don't count as results."]}, "run_times": {"this_calculation": ["r²SCAN relaxation in a fixed cell for the elastic constants, 3 runs (4 atoms, 18×18×18 k-mesh, spin-polarised): from 12 s (1 step) to 86 s (3 steps) on 16 vCPUs (AMD EPYC), summing to 3.0 min.", "r²SCANh relaxation in a fixed cell for the elastic constants, 3 runs (4 atoms, 432 k-points, spin-polarised): from 55 s (1 step) to 3.8 min (3 steps) on 16 vCPUs (AMD EPYC), summing to 7.9 min.", "r²SCAN single point for the elastic constants, 6 runs (4 atoms, spin-polarised): from 16 s (432 k-points) to 55 s (18×18×18 k-mesh) on 4 vCPUs (AMD EPYC), summing to 3.9 min.", "r²SCAN single point for the elastic constants, 2 runs (4 atoms, 18×18×18 k-mesh, spin-polarised): 28 to 50 s each on 16 vCPUs.", "r²SCANh single point for the elastic constants, 2 runs (4 atoms, 9×9×9 k-mesh, spin-polarised): 2.1 to 3.4 min each on 16 vCPUs (Intel Xeon).", "Together these used 5.0 vCPU-hours."]}}